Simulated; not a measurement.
{"formula": "CrRh5Pt2", "space_group": "I4/mmm", "property": "plasma frequency and Fermi velocity", "method": {"name": "r²SCAN", "program": "The DFT code and BoltzTraP2 26.3.1", "known_error": "In our tests on 28 metals, its plasma frequencies missed the measured ones by 13% in the median and were mostly too high, most of all in the magnets Fe and FeSn, at 1.7 and 2.6 times the measured."}, "notes": ["BoltzTraP2 interpolated the bands from 9198 irreducible k-points. The sums over the Fermi surface are at 300 K, without spin–orbit coupling. The plasma frequency is Drude's, unscreened. All electrons are taken to have one mean free path λ, which isn't calculated. Correlations that make electrons heavier are left out.", "These are the figures of the magnetic order that is given, and can change much with that order.", "The remaining notes are on the crystal's structure and ground state.", "r²SCAN puts the magnetic metals Cr, Fe and Co too low in energy beside many of their compounds, so one that has been made can seem unstable, most of all where that element is among its competing phases.", "r²SCAN can give a metal moments that are too large, or that the real one lacks, and can choose the wrong order."], "structure": {"cell": {"a": 3.812, "c": 15.423}, "sites": [["Cr", "2a", 0, 0, 0], ["Rh", "2b", 0, 0, 0.5], ["Rh", "8g", 0, 0.5, 0.1196], ["Pt", "4e", 0, 0, 0.2516]], "relaxed_in": "r²SCAN", "starting_structure": "a calculated one from the Alexandria database"}, "values": {"plasma_frequency_eV": 6.68, "rms_fermi_velocity_1e5_m_per_s": 5.07, "resistivity_times_mean_free_path_1e-16_ohm_m2": 6.0, "lowest_plasma_frequency_eV": 6.03, "highest_plasma_frequency_eV": 6.98, "resistivity_times_mean_free_path_along_best_axis_1e-16_ohm_m2": 5.61, "resistivity_times_mean_free_path_along_worst_axis_1e-16_ohm_m2": 6.95, "spin_polarisation_of_current_percent": 38}, "ground_state": {"method": "r²SCAN", "program": "dft", "energy_above_hull_meV_per_atom": 35, "magnetic_order": "ferrimagnetic"}, "notes_on_the_results": {"notes": ["The plasma frequency is 6.98 eV in the ab plane and 6.03 along c, with a root mean square of 6.68.", "The resistivity times λ is 5.61 × 10⁻¹⁶ Ω m² in the ab plane and 6.95 along c, with a harmonic mean of 6.00.", "The mean plasma frequency is 5.54 eV for the majority spin and 3.73 eV for the minority spin, which add in squares. In these sums the two spins have 0.62 and 0.31 states per eV and atom, with root-mean-square velocities of 5.16 and 4.89 × 10⁵ m/s. With one relaxation time, the current's spin polarisation is 38%, in favour of the majority spin."]}, "run_times": {"this_property": ["r²SCAN single point with band energies, 36 runs (8 atoms, 800 k-points, spin-polarised): from 12 s (bands at 511 k-points) to 30 s (bands at 320 k-points) on 16 vCPUs (AMD EPYC), summing to 13 min.", "BoltzTraP2, band interpolation and Boltzmann transport, 5 runs (8 atoms): from 12 s (22 bands, 72 irreducible k-points) to 2.4 min (24 bands, 3,159 irreducible k-points) on 4 vCPUs (AMD EPYC), summing to 3.6 min.", "BoltzTraP2, band interpolation and Boltzmann transport (8 atoms, 24 bands, 9,198 irreducible k-points): 7.6 min on 32 vCPUs (Intel Xeon).", "Together these used 7.7 vCPU-hours."]}}